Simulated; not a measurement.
{"formula": "BaSn2Bi", "space_group": "Cmcm", "property": "relaxed structure and formation energy", "method": {"name": "r²SCAN+rVV10", "program": "dft"}, "notes": ["The values with spin–orbit coupling rest on a further run, with no atom moved. All the others leave it out.", "The hull is built from a list of measured and predicted phases of these elements, in the same method. Most of those were relaxed by a learned potential and then loosely by DFT, which in a few left the potential's cell as it was.", "Without spin–orbit coupling, which lowers free atoms of Tl, Pb, Bi and Po, the cohesive energy is too high.", "The states at the Fermi level are averaged over about 0.1 eV.", "The formation energy is relative to bcc Ba, grey Sn and rhombohedral Bi."], "structure": {"cell": {"a": 7.284, "b": 7.012, "c": 10.25}, "sites": [["Ba", "4a", 0, 0, 0], ["Sn", "8g", 0.2092, 0.3109, 0.25], ["Bi", "4b", 0, 0.5, 0]], "relaxed_in": "r²SCAN+rVV10", "before_relaxation": {"source": "a calculated one from the Alexandria database", "space_group": "Cmcm", "cell": {"a": 7.132, "b": 7.063, "c": 10.386}, "sites": [["Ba", "4a", 0, 0, 0], ["Sn", "8g", 0.2302, 0.2718, 0.25], ["Bi", "4b", 0, 0.5, 0]]}}, "values": {"formation_energy_eV_per_atom": -0.465, "energy_above_hull_meV_per_atom": 113, "cohesive_energy_eV_per_atom": 3.39, "band_gap_eV": 0.0, "states_at_fermi_level_per_eV_per_atom": 0.57, "unenhanced_sommerfeld_coefficient_mJ_per_K2_per_mol_of_atoms": 1.35, "density_g_per_cm3": 7.41, "volume_Å3_per_atom": 32.72, "magnetic_order": "none", "formation_energy_with_spin_orbit_eV_per_atom": -0.474, "band_gap_with_spin_orbit_eV": 0.0, "states_at_fermi_level_with_spin_orbit_per_eV_per_atom": 0.54, "dimensions_of_bonding": 3, "is_polar": false, "nearest_neighbours_Å": {"Sn–Sn": 3.05, "Sn–Bi": 3.26, "Ba–Bi": 3.51}, "neighbours": {"Ba": "4 Bi (2 at 3.51 and 2 at 3.64 Å) and 8 Sn (4 at 3.58 and 4 at 3.69 Å) [cuboctahedron]", "Sn": "3 Sn (1 at 3.05 and 2 at 3.56 Å), 2 Bi at 3.26 Å and 4 Ba (2 at 3.58 and 2 at 3.69 Å)", "Bi": "4 Sn at 3.26 Å and 4 Ba (2 at 3.51 and 2 at 3.64 Å)"}, "lowest_mixture_of_other_formulas": [{"formula": "BaBi2", "space_group": "P2_1/m", "share_of_atoms": 0.375, "formation_energy_eV_per_atom": -0.817, "structure_is_by_analogy": true}, {"formula": "BaSn2", "space_group": "P-3m1", "share_of_atoms": 0.375, "formation_energy_eV_per_atom": -0.726, "structure_is_from": "the Materials Project"}, {"formula": "Sn", "share_of_atoms": 0.25}], "energy_above_that_mixture_meV_per_atom": 113}, "notes_on_the_results": {"notes": ["DFT reaches this structure both by itself and after a learned potential has taken the relaxation's first steps. No distortion of lower symmetry was looked for, except any that an order of spins or orbitals brings, so the crystal may be unstable against one.", "Another structure of this formula, one from the Materials Project in space group Cm, lies 79 meV per atom below the crystal. That structure has a formation energy of −0.545 eV per atom and 32.3 Å³ per atom, and is listed with 16 atoms in its primitive cell. On its own mesh of k-points, that structure's gap is zero in r²SCAN+rVV10.", "No lower state came from starting with parallel or opposed spins."], "on_the_method": {"known_error": "On compounds with a large volume per atom in our tests, it missed measured formation enthalpies by 0.06 eV per atom and volumes by 1.7% on average. Its competing phases and elements may have used any of our builds. Put on one zero, their energies agreed within 0.13 meV per atom in nine of ten, but about one magnetic run in fifty ended in another state."}}, "run_times": {"relaxation_and_ground_state": ["The learned potential PET-MAD, first guess at the structure, which DFT may not use (8 atoms): 19 s on 4 vCPUs (AMD EPYC).", "r²SCAN+rVV10 single point, 7 runs (8 atoms): from 9 s (144 k-points, light settings) to 30 s (144 k-points, spin-polarised, light settings) on 4 vCPUs (Intel Xeon), summing to 2.5 min.", "r²SCAN+rVV10 single point, 4 runs: from 9 s (16 atoms, 72 k-points, spin-polarised, light settings) to 21 s (8 atoms, 392 k-points) on 16 vCPUs (Intel Xeon), summing to 60 s.", "r²SCAN+rVV10 relaxation, 3 runs (8 atoms): from 13 s (144 k-points, 7 steps) to 30 s (144 k-points, 6 steps) on 16 vCPUs (Intel Xeon), summing to 70 s.", "r²SCAN+rVV10 relaxation (8 atoms, 64 k-points, 6 steps): 27 s on 4 vCPUs (Intel Xeon).", "r²SCAN+rVV10 single point with band energies (8 atoms, 192 k-points, bands at 153 k-points): 17 s on 16 vCPUs (Intel Xeon).", "r²SCAN+rVV10 single point with density of states (8 atoms, 64 k-points, 512-point k-mesh for the density of states): 15 s on 16 vCPUs (Intel Xeon).", "r²SCAN+rVV10+SOC single point with density of states (8 atoms, 64 k-points, 512-point k-mesh for the density of states): 27 s on 16 vCPUs (Intel Xeon).", "Together these used 64 vCPU-minutes."]}}